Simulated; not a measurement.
{"material": "amorphous Zn₆₁In₁₇Ga₁₃Mg₉ oxide", "family": "amorphous oxide semiconductors", "design": {"base": "Zn", "second": "Ga", "second_percent": 13, "third": "Mg", "third_percent": 9, "fourth": "In", "fourth_percent": 17}, "nominal_atomic_percent": {"Ga": 6.05, "In": 7.91, "Mg": 4.19, "O": 53.49, "Zn": 28.37}, "method": "One cell of this glass, which learned potentials quenched from the melt and DFT then relaxed. One cell's values scatter about the glass's. Springs kept the hot anions from pairing. So fast a quench leaves more disorder than a real glass has, and the composition may really crystallise or unmix. VASP then calculated the cells in r²SCAN+rVV10 at one k-point, without spin. A cell counts as relaxed if no force is over 0.15 eV/Å. A learned potential proposes how the ions follow a strain or a field, and directions in which it slides are pinned. That can leave one cell's modulus a fifth too high. The moduli are Voigt's averages, an upper bound. Neighbours are counted within 1.32 times the cation's usual distance to its three nearest anions, and their means are over the cations. The mean bond length averages each kind of bond's median. The formation energy is from the elements' crystals and molecules, whose runs had their own cutoff and k-meshes, with no correction. The electrons' responses are plain r²SCAN's. The spectrum is of independent electrons on a finer mesh, with the empty bands raised by HSE06's shift. Tauc's line is fitted where α is 30,000 to 200,000 per cm, and no gap is given where it ends well below the cells' lowest transitions. The index is at 633 nm, from ε∞ in a finite field, with that spectrum's dispersion.", "check_against_measurements": {"summary": "Against measurements on dense films and bulk glasses of oxides and oxynitrides, this method's mean error, and its root-mean-square error in a change, were: density 1% low and 5% (45 cases); Young's modulus 18% low and 21% (29 cases); index 1% high and 3% (34 cases); dielectric constant κ 3% low and 37% (76 cases); Tauc gap 13% low and 23% (31 cases, and 1 with no value). Over amorphous materials of all sorts, they were 1% high and 2% for 50 bond lengths, and 1% high and 13% for 53 coordination numbers. No formation energy or thermal conductivity was compared.", "properties": {"density": {"bar": "met", "least_change_taken_as_resolved": "12%"}, "Young's modulus": {"bar": "missed, with an error in a change of 21% (23% among films), against a bar of 11% and 64% for predicting no change", "least_change_taken_as_resolved": "26%"}, "refractive index": {"bar": "missed, with an error in a change of 4.1% among films, against a bar of 3.5% and 19% for predicting no change", "least_change_taken_as_resolved": "7%"}, "dielectric constant κ": {"bar": "missed, with an error in a change of 37% (45% among films), against a bar of 15% and 90% for predicting no change", "least_change_taken_as_resolved": "57%"}, "mean bond length": {"bar": "missed, with an error in a change of 2.7% among films, against a bar of 2% and 22% for predicting no change", "least_change_taken_as_resolved": "4%"}, "mean coordination number": {"bar": "missed, with an error in a change of 13% (15% among films), against a bar of 10% and 69% for predicting no change", "least_change_taken_as_resolved": "17%"}}}, "atoms_in_the_cell": {"Ga": 6, "In": 8, "Mg": 5, "O": 55, "Zn": 29}, "density_g_per_cm3": 5.599, "youngs_modulus_gpa": 101.003, "mean_coordination": 4.438, "mean_bond_length_angstrom": 2.011, "formation_energy_ev_per_atom": -1.79, "bulk_modulus_gpa": 106.94, "shear_modulus_gpa": 37.615, "failures": [], "structure_from_the_learned_potential": {"cubic_cell_side_angstrom": 10.82, "positions_angstrom": {"Ga": [[5.258, 4.056, 7.679], [8.776, 4.149, 3.773], [3.103, 2.983, 2.437], [3.009, 2.802, 5.683], [2.394, 0.414, 7.583], [6.14, 5.85, 5.092]], "In": [[9.886, 6.663, 1.787], [6.87, 6.974, 7.643], [6.12, 1.628, 9.527], [10.445, 1.812, 9.203], [7.279, 2.855, 1.677], [7.835, 0.361, 4.082], [5.478, 8.579, 4.127], [7.996, 4.334, 9.916]], "Mg": [[4.624, 8.258, 0.992], [10.654, 3.44, 1.023], [5.838, 2.885, 4.353], [6.519, 5.76, 1.868], [10.458, 9.09, 10.152]], "O": [[7.91, 2.123, 10.631], [3.27, 4.121, 6.991], [6.307, 1.459, 2.832], [7.836, 6.51, 5.759], [6.478, 7.647, 1.128], [9.431, 10.641, 9.482], [1.241, 2.487, 5.393], [1.406, 9.704, 0.098], [5.425, 7.419, 6.039], [0.977, 10.201, 6.978], [3.437, 9.816, 8.142], [2.878, 8.245, 4.474], [8.706, 10.611, 2.096], [9.671, 1.825, 7.292], [6.262, 0.202, 8.048], [9.954, 0.506, 4.4], [8.49, 9.947, 6.362], [9.225, 8.265, 0.589], [0.268, 5.074, 7.125], [3.63, 4.604, 1.759], [5.439, 5.708, 8.469], [6.991, 3.289, 8.255], [4.542, 2.971, 9.139], [6.956, 4.337, 3.39], [1.532, 10.741, 2.855], [4.542, 9.59, 2.474], [3.428, 1.626, 1.243], [6.838, 1.576, 5.469], [2.579, 7.233, 7.339], [9.235, 2.988, 2.431], [5.772, 4.241, 5.871], [5.407, 6.511, 3.493], [9.897, 5.623, 3.732], [6.222, 4.24, 0.478], [3.902, 2.783, 4.085], [0.566, 5.304, 1.362], [10.128, 3.921, 9.823], [7.002, 8.543, 8.958], [8.454, 6.137, 8.906], [0.439, 7.627, 9.136], [2.005, 5.692, 4.478], [0.176, 8.192, 2.833], [3.653, 1.394, 6.654], [2.978, 7.314, 1.644], [1.237, 2.996, 2.582], [4.55, 10.064, 5.257], [7.513, 9.035, 3.847], [1.651, 1.75, 8.658], [2.818, 5.041, 9.809], [0.046, 1.544, 0.429], [10.482, 7.673, 5.803], [9.025, 3.819, 5.549], [5.649, 10.806, 10.744], [8.343, 5.539, 0.974], [4.126, 8.047, 9.963]], "Zn": [[9.72, 5.799, 5.853], [2.294, 5.757, 0.703], [0.612, 1.608, 3.775], [0.774, 8.262, 7.319], [3.712, 6.514, 8.82], [1.742, 8.759, 1.766], [10.163, 0.128, 6.339], [0.858, 4.754, 3.311], [7.707, 8.982, 1.775], [10.726, 3.266, 6.477], [2.07, 5.595, 6.451], [8.653, 8.342, 5.361], [5.397, 0.527, 6.386], [1.746, 0.706, 0.894], [9.061, 0.617, 0.447], [4.394, 4.141, 10.77], [7.931, 2.619, 6.698], [2.393, 8.787, 9.502], [2.602, 3.382, 8.764], [5.237, 9.583, 9.21], [4.992, 0.492, 1.654], [3.682, 8.547, 6.396], [10.508, 5.771, 8.907], [3.099, 10.121, 3.853], [10.399, 10.019, 2.989], [3.423, 6.42, 3.349], [7.77, 7.359, 10.409], [8.006, 10.109, 8.222], [1.079, 7.572, 4.497]]}}, "structure_relaxed_by_dft": {"cubic_cell_side_angstrom": 10.789, "positions_angstrom": {"Ga": [[5.236, 4.034, 7.666], [8.75, 4.143, 3.78], [3.098, 2.991, 2.407], [3.002, 2.817, 5.653], [2.397, 0.416, 7.551], [6.126, 5.812, 5.064]], "In": [[9.848, 6.66, 1.788], [6.855, 6.942, 7.613], [6.098, 1.621, 9.526], [10.399, 1.8, 9.195], [7.27, 2.829, 1.679], [7.804, 0.329, 4.094], [5.411, 8.536, 4.111], [7.974, 4.324, 9.883]], "Mg": [[4.602, 8.239, 0.983], [10.621, 3.434, 1.019], [5.826, 2.863, 4.338], [6.488, 5.729, 1.853], [10.433, 9.066, 10.15]], "O": [[7.907, 2.111, 10.599], [3.262, 4.126, 6.981], [6.282, 1.453, 2.838], [7.817, 6.478, 5.733], [6.437, 7.607, 1.115], [9.416, 10.599, 9.45], [1.234, 2.485, 5.358], [1.406, 9.69, 0.101], [5.397, 7.381, 6.037], [0.996, 10.157, 6.916], [3.443, 9.793, 8.126], [2.884, 8.238, 4.475], [8.656, 10.579, 2.107], [9.648, 1.806, 7.282], [6.25, 0.205, 8.042], [9.917, 0.52, 4.379], [8.453, 9.923, 6.304], [9.181, 8.253, 0.598], [0.288, 5.055, 7.126], [3.621, 4.639, 1.764], [5.445, 5.678, 8.484], [6.972, 3.271, 8.247], [4.513, 2.942, 9.12], [6.927, 4.324, 3.387], [1.538, 10.725, 2.842], [4.491, 9.563, 2.454], [3.442, 1.653, 1.19], [6.834, 1.58, 5.453], [2.565, 7.23, 7.328], [9.221, 2.975, 2.438], [5.749, 4.204, 5.857], [5.392, 6.481, 3.47], [9.859, 5.629, 3.719], [6.198, 4.195, 0.478], [3.899, 2.791, 4.054], [0.547, 5.302, 1.345], [10.104, 3.904, 9.802], [6.995, 8.514, 8.917], [8.442, 6.114, 8.859], [0.462, 7.608, 9.142], [2.01, 5.663, 4.458], [0.178, 8.177, 2.83], [3.656, 1.415, 6.633], [2.96, 7.309, 1.631], [1.234, 3.002, 2.547], [4.551, 10.06, 5.236], [7.451, 8.984, 3.832], [1.632, 1.726, 8.651], [2.791, 5.017, 9.773], [0.033, 1.535, 0.445], [10.454, 7.645, 5.788], [9.012, 3.809, 5.554], [5.682, 10.748, 10.732], [8.307, 5.526, 0.963], [4.114, 8.013, 9.93]], "Zn": [[9.697, 5.774, 5.869], [2.257, 5.786, 0.665], [0.576, 1.628, 3.732], [0.759, 8.231, 7.306], [3.708, 6.488, 8.776], [1.774, 8.787, 1.803], [10.143, 0.126, 6.309], [0.837, 4.745, 3.3], [7.643, 8.96, 1.766], [10.71, 3.249, 6.484], [2.073, 5.6, 6.429], [8.631, 8.3, 5.319], [5.401, 0.54, 6.378], [1.757, 0.726, 0.852], [9.019, 0.59, 0.454], [4.372, 4.145, 10.726], [7.915, 2.606, 6.697], [2.381, 8.753, 9.478], [2.574, 3.362, 8.735], [5.236, 9.541, 9.179], [4.981, 0.487, 1.657], [3.672, 8.546, 6.394], [10.503, 5.748, 8.908], [3.078, 10.128, 3.875], [10.366, 10.0, 2.972], [3.422, 6.302, 3.272], [7.74, 7.33, 10.374], [7.994, 10.084, 8.18], [1.093, 7.552, 4.48]]}}, "run_times": ["melt and quench on the learned potential PET-MAD-S 1.6 (with VASP's single points, to correct its pressure), 6 runs (99 to 103 atoms): 2,838 to 5,043 s each on 16 vCPUs (AMD EPYC).", "r²SCAN+rVV10 relaxation in VASP, 6 runs (99 to 103 atoms): 983 to 3,628 s each on 16 vCPUs (AMD EPYC, Intel Xeon).", "r²SCAN response to a field in VASP, 4 runs (99 to 101 atoms): 2,190 to 5,442 s each on 16 vCPUs (AMD EPYC, Intel Xeon).", "r²SCAN response to a field in VASP (again, by damped steps, as the Born charges had missed their sum rule) (99 atoms): 5,417 s on 16 vCPUs (AMD EPYC).", "r²SCAN+rVV10 force constants in VASP, 4 runs (99 to 101 atoms): 1,510 to 3,203 s each on 16 vCPUs (AMD EPYC).", "r²SCAN+rVV10 elastic constants in VASP, 6 runs (99 to 103 atoms): 1,637 to 3,500 s each on 16 vCPUs (AMD EPYC, Intel Xeon).", "HSE06 levels in VASP, 4 runs (99 to 101 atoms): 276 to 765 s each on 16 vCPUs (AMD EPYC, Intel Xeon).", "r²SCAN optical spectrum in VASP, 4 runs (99 to 101 atoms): 1,845 to 3,455 s each on 16 vCPUs (AMD EPYC)."]}